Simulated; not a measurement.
{"formula": "MgAg6Au", "space_group": "P4/mmm", "property": "electric field gradients and quadrupole couplings", "method": {"name": "r²SCAN", "program": "dft", "known_error": "These runs use's own PAW data, which differ from the ground state's."}, "notes": ["The gradients are for atoms at rest. Vzz is the tensor's principal value of largest size. A coupling is the size of eQVzz/h, for the isotope's tabulated quadrupole moment Q (Stone, IAEA, INDC(NDS)-0833, 2021). A site's number counts its element's sites in the structure's order.", "Spin–orbit coupling is left out, which can move the gradients at and beside Au. In our tests it moved some heavy elements' by next to nothing, and Bi's in Bi₂Se₃ by over half."], "caution": "Some of these results are doubtful; see the notes after them.", "structure": {"cell": {"a": 5.862, "c": 4.046}, "sites": [["Mg", "1a", 0, 0, 0], ["Ag", "2f", 0, 0.5, 0], ["Ag", "4k", 0.2487, 0.2487, 0.5], ["Au", "1c", 0.5, 0.5, 0]], "relaxed_in": "r²SCAN", "starting_structure": "a calculated one from the Alexandria database"}, "values": {"sites": {"Mg": {"Vzz_1e21_V_per_m2": -0.29, "asymmetry": 0.0, "isotope": "25Mg", "quadrupole_coupling_size_MHz": 1.38, "highest_NQR_line_MHz": 0.413}, "Ag1": {"Vzz_1e21_V_per_m2": 4.01, "asymmetry": 0.48}, "Ag2": {"Vzz_1e21_V_per_m2": -1.03, "asymmetry": 0.13}, "Au": {"Vzz_1e21_V_per_m2": 4.45, "asymmetry": 0.0, "Vzz_axis": "along c", "isotope": "197Au", "quadrupole_coupling_size_MHz": 58.9, "highest_NQR_line_MHz": 29.4}}}, "ground_state": {"method": "r²SCAN", "program": "dft", "energy_above_hull_meV_per_atom": 64, "magnetic_order": "none"}, "notes_on_the_results": {"notes": ["By Löwdin's projections in the DFT code, Au's d orbitals hold 9.82 electrons, and dxy + dx²−y² − (dxz + dyz)/2 − dz² is 0.00, with z along the axis of Vzz. These counts move charge from anions to cations, so they compare only between sites with like neighbours, and to about 0.03 electron. A positive imbalance makes Vzz more positive, but uneven p orbitals, which aren't counted, often outweigh it.", "The gradient at Au is less sure than the known error says. Those of linear gold(I) were 11 to 38% too small, and those of square-planar gold(III) up to 1.9 mm/s off, most of all where the measured one is near zero.", "At Mg, Ag1 and Ag2, a coarser mesh of k-points may change the gradient by up to a quarter, or by 0.04 × 10²¹ V/m² where it is small."]}, "run_times": {"this_property": ["r²SCAN single point with electric field gradients (8 atoms, 2,744 k-points): 46 s on 4 vCPUs (Intel Xeon).", "r²SCAN single point with electric field gradients on a coarser k-mesh as a check (8 atoms, 1,408 k-points): 18 s on 4 vCPUs (Intel Xeon).", "r²SCAN single point (8 atoms, 648 k-points): 18 s on 4 vCPUs (AMD EPYC).", "Together these used 5.5 vCPU-minutes."]}}